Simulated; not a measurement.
{"material": "Al3Sc", "structure_type": "L12", "space_group": "Pm-3m (221)", "method": "Plane-wave PAW DFT, on a perfect, fully ordered crystal. r²SCAN, PBEsol and RPBE each relaxed it at 0 K within its space group, and searched its primitive cell for a lower electronic or magnetic state. Each keeps its own lattice. The main method is r²SCAN, whose lattice and moments any further method takes, with no such search. Spin–orbit coupling is left out unless it's named. The linearised Boltzmann equation was solved with harmonic phonons and their couplings from density-functional perturbation theory. It leaves out thermal expansion, anharmonicity, defects, and scattering by other electrons or by spins. A mean resistivity is that of the mean conductivity. A mean free path is the Fermi surface's ρλ over the resistivity, unless it's weighted by the current.", "lab_check": "This method missed its lab check. At room temperature the main method differed from the measured phonon-limited resistivities of 10 compounds by a factor of 1.6 on average (7 too low). Studies of one compound can differ by 70%. It differed from 16 less certain values, most of which include defects' resistance, by a factor of 1.9 on average (15 too low).", "conventional_cell_by_method": {"r²SCAN": {"a_A": 4.0866}, "PBEsol": {"a_A": 4.0712}, "RPBE": {"a_A": 4.1379}}, "primitive_cell_in_r²SCAN": {"vectors_A": [[4.0866, 0.0, 0.0], [0.0, 4.0866, 0.0], [0.0, 0.0, 4.0866]], "fractional_sites": [["Sc", 0.0, 0.0, 0.0], ["Al", 0.0, 0.5, 0.5], ["Al", 0.5, 0.0, 0.5], ["Al", 0.5, 0.5, 0.0]]}, "by_method": {"r²SCAN": {"resistivity_uohm_cm": {"295 K": 6.12, "373 K": 8.16, "673 K": 15.8}, "at_295_K": {"mean_free_path_nm": 21.5, "current_weighted_mean_free_path_nm": 23.1}, "on_the_0_K_Fermi_surface": {"electron_phonon_coupling": 0.202, "transport_coupling": 0.209, "log_mean_phonon_meV": 29.7, "squared_plasma_energy_eV2": 35.2}}, "PBEsol": {"resistivity_uohm_cm": {"295 K": 6.18, "373 K": 8.26, "673 K": 16.2}, "at_295_K": {"mean_free_path_nm": 21.1, "current_weighted_mean_free_path_nm": 22.8}, "on_the_0_K_Fermi_surface": {"electron_phonon_coupling": 0.193, "transport_coupling": 0.199, "log_mean_phonon_meV": 29.2, "squared_plasma_energy_eV2": 33.3}}, "RPBE": {"resistivity_uohm_cm": {"295 K": 7.23, "373 K": 9.65, "673 K": 18.7}, "at_295_K": {"mean_free_path_nm": 18.4, "current_weighted_mean_free_path_nm": 20.0}, "on_the_0_K_Fermi_surface": {"electron_phonon_coupling": 0.209, "transport_coupling": 0.216, "log_mean_phonon_meV": 27.6, "squared_plasma_energy_eV2": 32.0}}}, "mean_resistivity_at_295_K": {"range_across_methods_as_percent_of_their_mean": 17.0, "over_copper's_in_the_same_functional": {"r²SCAN": 3.69, "PBEsol": 3.81, "RPBE": 3.88}}, "convergence_in_r²SCAN_at_295_K": {"meshes": {"electrons": [16, 16, 16], "phonons": [4, 4, 4], "scattering": [16, 16, 16]}, "compared_with": {"electrons": [24, 24, 24], "phonons": [6, 6, 6], "scattering": [24, 24, 24]}, "largest_change_of_the_resistivity_along_an_axis_percent": 0.0}, "run_times": ["r²SCAN relaxation of the crystal, with a search for lower electronic states, in the DFT code (4 atoms): 15 s on 16 vCPUs (AMD EPYC).", "PBEsol relaxation of the crystal, with a search for lower electronic states, in the DFT code (4 atoms): 10 s on 32 vCPUs (AMD EPYC).", "RPBE relaxation of the crystal, with a search for lower electronic states, in the DFT code (4 atoms): 12 s on 32 vCPUs (AMD EPYC).", "r²SCAN phonons and phonon-limited resistivity, in the DFT code, 3 runs (4 atoms): 182 to 1,082 s each on 32 vCPUs (AMD EPYC).", "PBEsol phonons and phonon-limited resistivity, in the DFT code, 2 runs (4 atoms): 95 to 110 s each on 32 vCPUs (AMD EPYC).", "RPBE phonons and phonon-limited resistivity, in the DFT code, 2 runs (4 atoms): 103 to 120 s each on 32 vCPUs (AMD EPYC)."]}